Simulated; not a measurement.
{"formula": "HfVInC", "space_group": "P6_3mc", "property": "magnetocrystalline anisotropy and orbital moments", "method": {"name": "r²SCAN with spin–orbit coupling, in the projected form, by second variation, summed by tetrahedra", "program": "dft", "known_error": "On 20 ferromagnetic metals in our tests, given their measured structures and orders, it had the measured easy direction for 16 and the anisotropy constant within a factor of two for 10, but another order can reverse its sign. r²SCAN has no unique form for spins that can tilt. On 60 random magnets with small cells, in the DFT code but with smearing, older PAW data and coarser k-meshes, the spin–orbit part in its multicollinear form, which we trust less, differed from the projected form's by a median of 21%, and had the other sign for 6. In the projected form, second variation came within 10% of self-consistent runs for 56 of the 58 of those that had both."}, "notes": ["With so heavy an element, second variation can be a third off a self-consistent result.", "The anisotropy is for 0 K, and includes the dipolar energy. We haven't tested the orbital moments against measurements.", "The remaining notes are on the crystal's structure and ground state.", "r²SCAN can give a metal moments that are too large, or that the real one lacks, and can choose the wrong order."], "caution": "The crystal's structure or ground state is in some doubt; see the notes after the results.", "values": {"anisotropy_constant_MJ_per_m3": -0.11, "anisotropy_energy_meV_per_magnetic_atom": -0.043, "easy_plane_at_right_angles_to": "c", "direction_is_clear_of_the_k_point_error": true, "orbital_moments_μB": {"spins along c": {"V": -0.009, "In": -0.002}, "spins along a": {"V": -0.025, "In": -0.002}}}, "structure": {"cell": {"a": 3.184, "c": 14.132}, "sites": [["Hf", "2b", "1/3", "2/3", 0], ["V", "2b", "1/3", "2/3", 0.3406], ["In", "2b", "1/3", "2/3", 0.6791], ["C", "2a", 0, 0, 0.4099]], "relaxed_in": "r²SCAN", "starting_structure": "a calculated one from the Open Quantum Materials Database"}, "ground_state": {"method": "r²SCAN", "program": "dft", "energy_above_hull_meV_per_atom": 68, "magnetic_order": "antiferromagnetic", "kind_of_order_is_decided_in_this_method": false}, "notes_on_the_results": {"notes": ["In the calculated order, spins are parallel out to 6.37 Å, and opposed in all of the V–V pairs at 7.30 Å and in all at 7.97 Å. The real crystal's pattern can be another.", "Spin–orbit coupling is added to the collinear state by second variation. In r²SCAN the spin moments within atomic spheres are V ±0.69, C ±0.07 μB.", "The spins lie in the plane at right angles to c. Along c they cost 0.043 meV per magnetic atom more, so K = −0.111 MJ/m³, to within about 0.033 from the k-points and how they are summed.", "In meV per magnetic atom, the energy along a less that along c is made of −0.0263 from spin–orbit coupling in second variation with smearing, −0.0077 from removing the smearing and −0.0091 from the dipolar fields between the atoms (without a sample's shape). Half the change in each element's spin–orbit energy is Hf +0.0086, V +0.0090, In −0.0384, C −0.0002. That splits what two elements cause together equally between them, and would add up to the first part if second order were exact.", "Orbital moments are means over a site's atoms, projected on orthogonalised (Löwdin) atomic orbitals, in second variation, and positive where parallel to the atom's spin.", "The dipolar part is summed over the spin density of the run without spin–orbit coupling. It leaves out each atom's field on itself, taking an atom to be all the points that lie nearest to it. With touching spheres as the atoms, it would be −0.0080 meV per magnetic atom, in place of −0.0091.", "In its projected form, r²SCAN sees the spin density only along the direction that is being tested, so a tilt of the spins away from that direction has no exchange field.", "The finest k-mesh has 3,456 points. The directions' energies are summed on it by tetrahedra, which have no smearing but converge more slowly with the k-mesh. The density, the spin and orbital moments and the elements' shares have a Gaussian smearing of 0.1 eV. The PAW data and the cutoff, of 429 eV, are the defaults of the DFT code.", "The remaining notes are on the crystal's structure and ground state.", "The magnetic order is undecided, since the lowest states are too close to rank with confidence."]}, "run_times": {"this_property": ["r²SCAN single point (8 atoms, 432 k-points, spin-polarised): 27 s on 4 vCPUs (Intel Xeon).", "NumPy and SciPy, dipolar sum over the spin density: 6 s on 4 vCPUs (Intel Xeon).", "r²SCAN single point with force-theorem magnetic anisotropy, continued from the converged state (8 atoms, 432 k-points, 3,456-point k-mesh for the non-self-consistent bands, spin-polarised): 4.0 min on 4 vCPUs (Intel Xeon).", "Together these used 18 vCPU-minutes."]}}